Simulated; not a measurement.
{"formula": "CeRu2Si2", "space_group": "I4/mmm", "property": "plasma frequency and Fermi velocity", "method": {"name": "r²SCAN", "program": "The DFT code and BoltzTraP2 26.3.1", "known_error": "In our tests on 28 metals, its plasma frequencies missed the measured ones by 13% in the median and were mostly too high, most of all in the magnets Fe and FeSn, at 1.7 and 2.6 times the measured."}, "notes": ["BoltzTraP2 interpolated the bands from 264 irreducible k-points. The sums over the Fermi surface are at 300 K, without spin–orbit coupling. The plasma frequency is Drude's, unscreened. All electrons are taken to have one mean free path λ, which isn't calculated. Correlations that make electrons heavier are left out.", "These are the figures of the magnetic order that is given, and can change much with that order.", "Where Ce's 4f states lie at the Fermi level, their correlation can make the real velocity and plasma frequency far lower.", "The remaining notes are on the crystal's structure and ground state.", "r²SCAN leaves the 4f electron of trivalent Ce at the Fermi level, which can make an insulator a metal. A partly filled 4f shell has several states in r²SCAN, and a calculation can end in one that is up to 0.1 eV per atom above the lowest.", "r²SCAN can give a metal moments that are too large, or that the real one lacks, and can choose the wrong order."], "structure": {"cell": {"a": 4.201, "c": 9.72}, "sites": [["Ce", "2a", 0, 0, 0], ["Ru", "4d", 0, 0.5, 0.25], ["Si", "4e", 0, 0, 0.3644]], "relaxed_in": "r²SCAN", "starting_structure": "a measured one from the Crystallography Open Database"}, "values": {"plasma_frequency_eV": 3.32, "rms_fermi_velocity_1e5_m_per_s": 3.32, "resistivity_times_mean_free_path_1e-16_ohm_m2": 17.8, "lowest_plasma_frequency_eV": 2.68, "highest_plasma_frequency_eV": 4.32, "resistivity_times_mean_free_path_along_best_axis_1e-16_ohm_m2": 11.2, "resistivity_times_mean_free_path_along_worst_axis_1e-16_ohm_m2": 25.0, "spin_polarisation_of_current_percent": -44}, "ground_state": {"method": "r²SCAN", "program": "dft", "energy_above_hull_meV_per_atom": 0, "magnetic_order": "ferromagnetic"}, "notes_on_the_results": {"notes": ["The plasma frequency is 2.68 eV in the ab plane and 4.32 along c, with a root mean square of 3.32.", "The resistivity times λ is 25.0 × 10⁻¹⁶ Ω m² in the ab plane and 11.2 along c, with a harmonic mean of 17.8.", "The mean plasma frequency is 1.76 eV for the majority spin and 2.82 eV for the minority spin, which add in squares. In these sums the two spins have 0.45 and 0.21 states per eV and atom, with root-mean-square velocities of 2.14 and 4.98 × 10⁵ m/s. With one relaxation time, the current's spin polarisation is 44%, in favour of the minority spin."]}, "run_times": {"this_property": ["r²SCAN single point with band energies, 3 runs (5 atoms, 12×12×12 k-mesh, spin-polarised): from 27 s (bands at 89 k-points) to 41 s (bands at 264 k-points) on 16 vCPUs (AMD EPYC), summing to 1.7 min.", "BoltzTraP2, band interpolation and Boltzmann transport, 2 runs (5 atoms, 13 bands): 9 s (89 irreducible k-points) and 9 s (264 irreducible k-points) on 4 vCPUs (AMD EPYC).", "Together these used 29 vCPU-minutes."]}}